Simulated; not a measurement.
{"formula": "Bi24V2O41", "space_group": "P222", "property": "spin–orbit splittings at the band edges", "method": {"name": "r²SCAN with spin–orbit coupling", "program": "dft", "known_error": "In our tests on 11 semiconductors with no atom heavier than tellurium, r²SCAN's split-off energies were typically 5% under the measured ones (in Carrier and Wei, arXiv:cond-mat/0403409), while its gaps are usually too narrow, and its spin splittings have had only one test against measurement (Sakano et al., arXiv:1205.3005)."}, "notes": ["The bands, and so the gap, were made self-consistent with spin–orbit coupling, with no atom moved.", "But for a few atoms, the crystal's cell is nearly 2 copies of a smaller one. The smaller cell's bands and phonon branches are folded into this one's zone, so a gap may be direct, or a state or mode lie at Γ, only by that folding.", "Coordinates of k are in the reciprocal axes of the conventional cell.", "The remaining notes are on the crystal's structure and ground state.", "With spin–orbit coupling a gap in r²SCAN is usually too narrow, so it needn't be nearer the real one than the gap without."], "caution": "The crystal's structure or ground state is in some doubt; see the notes after the results.", "values": {"r²SCAN_gap_without_the_coupling_eV": 2.15, "r²SCAN_gap_with_the_coupling_eV": 1.86, "valence_top_at": "zone-boundary point k = (0, 0.5, 0)", "conduction_bottom_at": "near k = (0, 0.33, 0)", "valence_spin_splitting_meV": 0, "valence_spin_splitting_coefficient_α_eV_Å": "under 0.05", "conduction_spin_splitting_meV": 100, "conduction_spin_splitting_coefficient_α_eV_Å": 0.58}, "structure": {"cell": {"a": 10.271, "b": 10.265, "c": 10.322}, "sites": [["Bi", "4u", 0.0288, 0.3191, 0.8233], ["Bi", "4u", 0.1763, 0.0274, 0.6769], ["Bi", "4u", 0.1788, 0.3234, 0.4719], ["Bi", "4u", 0.3217, 0.4812, 0.1696], ["Bi", "4u", 0.3359, 0.1663, 0.9817], ["Bi", "4u", 0.4745, 0.1791, 0.3214], ["V", "1a", 0, 0, 0], ["V", "1h", 0.5, 0.5, 0.5], ["O", "1b", 0.5, 0, 0], ["O", "4u", 0.0079, 0.2563, 0.3662], ["O", "4u", 0.0951, 0.0959, 0.0983], ["O", "4u", 0.1333, 0.4917, 0.7586], ["O", "4u", 0.2032, 0.2, 0.796], ["O", "4u", 0.2443, 0.1344, 0.5073], ["O", "4u", 0.2632, 0.3692, 0.0038], ["O", "4u", 0.2993, 0.2998, 0.2986], ["O", "4u", 0.3655, 0.0082, 0.2609], ["O", "4u", 0.4033, 0.402, 0.5946], ["O", "4u", 0.4962, 0.2479, 0.8679]], "relaxed_in": "r²SCAN", "starting_structure": "a calculated one from the Materials Project"}, "ground_state": {"method": "r²SCAN", "program": "dft", "energy_above_hull_meV_per_atom": 0, "magnetic_order": "none"}, "notes_on_the_results": {"notes": ["Without the coupling, neither edge is a threefold level that lies clear of the other bands, so no split-off energy is given.", "Spins at the valence edge: the band's two branches lie within 1 meV of each other. Near the zone-boundary point k = (0, 0.5, 0) they have no splitting that is linear in k, or one with a coefficient under 0.05 eV Å. The fit gives about 0.022, which is too small to be resolved here.", "Spins at the conduction edge: the band's two branches lie 104 meV apart. The edge lies 0.102 Å⁻¹ from the zone-boundary point k = (0, 0.5, 0), where time reversal makes them meet, and 34 meV lower than the band there. Near that point they part by 2αk, with a linear coefficient α of 0.58 eV Å along [0 1 0], 0.19 along [1 0 0], and 0.09 at right angles to both. The spins keep mostly to one axis, along [0 1 0]. Their component along it makes up 97% of their squared length, with each direction of k weighted by its splitting squared. But the spin–orbit field that splits the branches keeps less to one axis than the spins do, since they follow it more fully along some axes than along others. The field's share, which is the largest α² over the sum of α² along α's three principal axes, is 88%, and counts as the overall share. Rashba's pattern makes up 0% of the spins' squared length, with the same weights.", "The remaining notes are on the crystal's structure and ground state.", "The ground state's band edges weren't searched for again with spin–orbit coupling, so its gap with that may be too wide.", "Without spin–orbit coupling, a wide gap in r²SCAN of an oxide of Bi is typically within about 10% of the measured edge of absorption."]}, "run_times": {"this_property": ["r²SCAN+SOC single point with band energies (67 atoms, 3×3×3 k-mesh, with a search for the band edges over many further k-points): 20 min on 16 vCPUs (AMD EPYC)."]}}